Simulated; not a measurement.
{"material": "amorphous AlLuO₃ on GaSb", "family": "amorphous insulators on silicon, germanium and other cubic channels", "design": {"channel": "GaSb", "host": "Al", "guest": "Lu", "share": 0.5, "nitrogen": 0}, "what": "one periodic stack of amorphous AlLuO₃ and GaSb(001), with two interfaces", "formula": "Al33Ga48Lu33O111Sb40", "method": "A stack is periodic, with two abrupt interfaces on GaSb(001), and has no native oxide, interlayer, hydrogen or fixed charge. Both of the channel's faces end in Ga. The insulator has just enough extra anions to take the electrons of the faces' cut bonds. The insulator was melted and quenched between the faces by the learned potential PET-MAD, with every mass set to 25 u, under restraints that keep the channel whole, its back bonds free of anions, the anions apart and the film unpolarised. Then r²SCAN relaxed it for up to about eight steps at one k-point, with the channel's inner planes held, and lined up the two sides by the potentials at their atoms. The insulator's edges are medians over 6 cells of the glass alone, which PET-MAD quenched and r²SCAN relaxed. They are from PBE0 with 1/ε∞ of exact exchange, in one snapshot of PET-MAD's zero-point and 300 K vibrations. The channel's edges are HSE06's at r²SCAN's lattice, with the valence edge raised as spin–orbit coupling raises r²SCAN's. The code is our DFT code, but for the channel's lattice and spin–orbit shift and the glass's ε∞, which are VASP's.", "check_against_measurements": {"summary": "This method failed its check, against internal photoemission from one group on 12 channels and photoemission from seven groups on silicon. Between channels, a change in the insulator's conduction edge over the channel's valence edge was 0.68 eV off (root mean square), where 0.5 was allowed and predicting no change gives 0.70. A change of insulator was 0.69 eV off for electrons, against 0.64, and 0.87 for holes, against 0.92. Without silica, both were about twice as far off as predicting no change. Against internal photoemission, the conduction edges of insulators other than silica lay 0.5 eV too low on silicon, on average, and 0.5 eV too high on germanium. Barriers for holes were 0.7 eV too high on average, and Al₂O₃'s and HfO₂'s on silicon 0.9 to 2.3 eV too high. Nine of the alloy channels weren't compared, SiGe among them. The channel's gap, which the barrier for electrons subtracts, is unchecked, as are the density, the permittivity and the bonds.", "properties": {}}, "caveats": ["The potential feels no long-range field, and it sets where the ions near the interface end up, and so the interface's dipole. Melting eight pairs again in r²SCAN moved their mean barriers by up to 0.7 eV, and the standard errors leave that out.", "A stack has a gap if r²SCAN gives it over 0.3 eV at its one k-point. The others are averaged in, and the mean is unsound if they are the majority.", "By our own rule, a cell is partly crystallised if its cations' strongest Bragg peak is over half a perfect crystal's. Glassy ones have 0.15 to 0.4 of it, and some lie between.", "The hybrid's gaps of these glasses can miss those of real films by about 2 eV either way. Silica's is 9.9 eV against a measured 8.9 (Afanas'ev and Stesmans, 2000)."], "against_photoemission": "This very pair wasn't compared. In the check's Al₂O₃ on GaSb, the insulator's conduction edge over the channel's valence edge is within 0.1 eV of one group's measured value, and the barrier for holes is 1.14 eV above what follows from that group's gap of the insulator. This design may miss by another amount.", "this_stack": {"electron_barrier_ev": 2.396, "hole_barrier_ev": 3.484, "r2scan_gap_at_one_k_point_ev": 0.981}, "mean_of_all_stacks": {"electron_barrier_ev": 2.304, "hole_barrier_ev": 3.576, "percent_with_a_gap": 90.0}, "partly_crystallised": false, "strongest_bragg_peak_of_the_cations": 0.148, "mean_atom_of_the_channel_faces": {"bonds_to_insulator_anions": 1.875, "bonds_to_insulator_cations": 0.125, "bonds_along_the_face": 0.0, "share_with_under_four_bonds": 0.25}, "largest_force_left_ev_angstrom": 0.084, "quench_ps": 13.8, "structure_from_learned_potential": {"lattice_angstrom": [[12.272, 0.0, 0.0], [0.0, 12.272, 0.0], [0.0, 0.0, 33.551]], "sites_fractional": [["Ga", 0.0042, 0.0446, 0.4925], ["Ga", 0.2366, 0.2687, 0.452], ["Ga", 0.0397, 0.5501, 0.4562], ["Ga", 0.2215, 0.7708, 0.4457], ["Ga", 0.5383, 0.0316, 0.4583], ["Ga", 0.7318, 0.2431, 0.4678], ["Ga", 0.5273, 0.5362, 0.4547], ["Ga", 0.7344, 0.7433, 0.4443], ["Sb", 0.1233, 0.3965, 0.4076], ["Sb", 0.3761, 0.1314, 0.4158], ["Sb", 0.1028, 0.9095, 0.4095], ["Sb", 0.3753, 0.6393, 0.4122], ["Sb", 0.6273, 0.378, 0.4154], ["Sb", 0.8925, 0.1352, 0.4248], ["Sb", 0.6251, 0.8923, 0.4063], ["Sb", 0.8851, 0.6303, 0.4095], ["Ga", 0.9972, 0.2499, 0.368], ["Ga", 0.2507, 0.9999, 0.3658], ["Ga", 0.0097, 0.7612, 0.3648], ["Ga", 0.2612, 0.5113, 0.3644], ["Ga", 0.5014, 0.2542, 0.3675], ["Ga", 0.7672, 0.0149, 0.3682], ["Ga", 0.5007, 0.7545, 0.3648], ["Ga", 0.7535, 0.4988, 0.3671], ["Sb", 0.125, 0.125, 0.32], ["Sb", 0.375, 0.375, 0.32], ["Sb", 0.125, 0.625, 0.32], ["Sb", 0.375, 0.875, 0.32], ["Sb", 0.625, 0.125, 0.32], ["Sb", 0.875, 0.375, 0.32], ["Sb", 0.625, 0.625, 0.32], ["Sb", 0.875, 0.875, 0.32], ["Ga", 0.0, 0.0, 0.2743], ["Ga", 0.25, 0.25, 0.2743], ["Ga", 0.0, 0.5, 0.2743], ["Ga", 0.25, 0.75, 0.2743], ["Ga", 0.5, 0.0, 0.2743], ["Ga", 0.75, 0.25, 0.2743], ["Ga", 0.5, 0.5, 0.2743], ["Ga", 0.75, 0.75, 0.2743], ["Sb", 0.125, 0.375, 0.2286], ["Sb", 0.375, 0.125, 0.2286], ["Sb", 0.125, 0.875, 0.2286], ["Sb", 0.375, 0.625, 0.2286], ["Sb", 0.625, 0.375, 0.2286], ["Sb", 0.875, 0.125, 0.2286], ["Sb", 0.625, 0.875, 0.2286], ["Sb", 0.875, 0.625, 0.2286], ["Ga", 0.0, 0.25, 0.1829], ["Ga", 0.25, 0.0, 0.1829], ["Ga", 0.0, 0.75, 0.1829], ["Ga", 0.25, 0.5, 0.1829], ["Ga", 0.5, 0.25, 0.1829], ["Ga", 0.75, 0.0, 0.1829], ["Ga", 0.5, 0.75, 0.1829], ["Ga", 0.75, 0.5, 0.1829], ["Sb", 0.125, 0.125, 0.1372], ["Sb", 0.375, 0.375, 0.1372], ["Sb", 0.125, 0.625, 0.1372], ["Sb", 0.375, 0.875, 0.1372], ["Sb", 0.625, 0.125, 0.1372], ["Sb", 0.875, 0.375, 0.1372], ["Sb", 0.625, 0.625, 0.1372], ["Sb", 0.875, 0.875, 0.1372], ["Ga", 0.0041, 0.9955, 0.0937], ["Ga", 0.2474, 0.25, 0.0897], ["Ga", 0.9989, 0.4993, 0.0894], ["Ga", 0.2481, 0.7498, 0.0916], ["Ga", 0.5, 0.0002, 0.0902], ["Ga", 0.7402, 0.2596, 0.0913], ["Ga", 0.5058, 0.4916, 0.0902], ["Ga", 0.7476, 0.7513, 0.0911], ["Sb", 0.112, 0.3601, 0.0407], ["Sb", 0.3719, 0.1259, 0.0405], ["Sb", 0.117, 0.8674, 0.0443], ["Sb", 0.3725, 0.6205, 0.048], ["Sb", 0.6073, 0.3565, 0.0393], ["Sb", 0.8779, 0.1278, 0.0548], ["Sb", 0.6155, 0.8689, 0.0455], ["Sb", 0.8666, 0.6205, 0.0452], ["Ga", 0.9877, 0.2154, 0.9963], ["Ga", 0.2336, 0.0006, 0.0015], ["Ga", 0.9678, 0.7669, 0.9995], ["Ga", 0.2849, 0.4547, 0.0113], ["Ga", 0.4437, 0.256, 0.9802], ["Ga", 0.7716, 0.9865, 0.0137], ["Ga", 0.5102, 0.7161, 0.0001], ["Ga", 0.7055, 0.5172, 0.0029], ["O", 0.115, 0.98, 0.7076], ["Lu", 0.921, 0.2957, 0.6973], ["Lu", 0.6551, 0.8075, 0.7713], ["Al", 0.6553, 0.7213, 0.8538], ["O", 0.7724, 0.1966, 0.5995], ["O", 0.8572, 0.0491, 0.8054], ["O", 0.8801, 0.7579, 0.807], ["Lu", 0.1523, 0.897, 0.5439], ["O", 0.9348, 0.3972, 0.7481], ["O", 0.7064, 0.8086, 0.9316], ["Lu", 0.5441, 0.6992, 0.6137], ["Lu", 0.8814, 0.0172, 0.6198], ["O", 0.7543, 0.3216, 0.6909], ["Al", 0.4266, 0.0334, 0.5448], ["O", 0.4681, 0.9568, 0.5008], ["O", 0.6917, 0.6351, 0.729], ["O", 0.1744, 0.7312, 0.8123], ["O", 0.0427, 0.9093, 0.7987], ["Lu", 0.362, 0.0016, 0.9059], ["O", 0.621, 0.8095, 0.5759], ["Al", 0.4061, 0.5787, 0.5373], ["Al", 0.4794, 0.7925, 0.7076], ["O", 0.8777, 0.5095, 0.8216], ["O", 0.0023, 0.9033, 0.5804], ["O", 0.6562, 0.6519, 0.807], ["O", 0.1397, 0.6615, 0.4699], ["Lu", 0.5915, 0.4311, 0.5577], ["O", 0.9535, 0.1301, 0.7046], ["Al", 0.1095, 0.2646, 0.7938], ["O", 0.7111, 0.1695, 0.7433], ["Lu", 0.9697, 0.0018, 0.7511], ["O", 0.1323, 0.0714, 0.5245], ["Lu", 0.8088, 0.5717, 0.5939], ["Al", 0.3468, 0.8972, 0.6453], ["O", 0.4672, 0.5519, 0.5851], ["Al", 0.3057, 0.3704, 0.8322], ["O", 0.0348, 0.146, 0.7869], ["Al", 0.4374, 0.4123, 0.7467], ["Lu", 0.0376, 0.7407, 0.7712], ["Al", 0.6257, 0.5944, 0.6836], ["O", 0.0725, 0.8618, 0.8795], ["Al", 0.4308, 0.6375, 0.7822], ["O", 0.9719, 0.1258, 0.8721], ["O", 0.2156, 0.2524, 0.829], ["Al", 0.6804, 0.3109, 0.7362], ["O", 0.3709, 0.6348, 0.8297], ["Lu", 0.7881, 0.8346, 0.6902], ["O", 0.6284, 0.6454, 0.4635], ["O", 0.9418, 0.8343, 0.7241], ["O", 0.4986, 0.6692, 0.6798], ["O", 0.8699, 0.0554, 0.5169], ["Lu", 0.0619, 0.38, 0.5461], ["O", 0.0475, 0.3012, 0.6543], ["O", 0.7707, 0.6595, 0.8738], ["O", 0.99, 0.724, 0.9463], ["O", 0.582, 0.4657, 0.6665], ["O", 0.7593, 0.8037, 0.4938], ["O", 0.6736, 0.5861, 0.5578], ["Al", 0.7169, 0.2396, 0.8583], ["O", 0.2019, 0.6705, 0.9053], ["Lu", 0.0775, 0.8288, 0.6788], ["O", 0.2082, 0.0452, 0.8668], ["Lu", 0.2097, 0.3377, 0.6884], ["O", 0.4108, 0.1202, 0.8569], ["O", 0.4622, 0.1925, 0.9318], ["O", 0.7622, 0.9495, 0.7457], ["O", 0.9992, 0.329, 0.8213], ["O", 0.7777, 0.4904, 0.9554], ["O", 0.8863, 0.281, 0.9647], ["O", 0.3388, 0.0394, 0.6486], ["O", 0.2629, 0.8284, 0.4942], ["Lu", 0.619, 0.0505, 0.7021], ["Al", 0.5658, 0.8151, 0.9235], ["Lu", 0.3627, 0.7007, 0.8883], ["Lu", 0.6144, 0.9547, 0.6102], ["O", 0.4778, 0.8534, 0.6313], ["O", 0.4556, 0.7713, 0.9535], ["O", 0.7392, 0.9778, 0.6583], ["O", 0.0448, 0.0917, 0.6314], ["O", 0.5269, 0.9478, 0.9086], ["Lu", 0.4761, 0.1753, 0.7807], ["Al", 0.8319, 0.3192, 0.572], ["Lu", 0.8715, 0.8771, 0.533], ["O", 0.4665, 0.089, 0.7271], ["O", 0.0215, 0.8943, 0.4999], ["Al", 0.0765, 0.7286, 0.9018], ["O", 0.3553, 0.4456, 0.7045], ["O", 0.515, 0.5256, 0.7656], ["O", 0.2776, 0.5971, 0.6364], ["O", 0.157, 0.7155, 0.5606], ["O", 0.1412, 0.7263, 0.7203], ["Al", 0.055, 0.2221, 0.61], ["Al", 0.4636, 0.2443, 0.8821], ["O", 0.3587, 0.8658, 0.6988], ["O", 0.7673, 0.9706, 0.5764], ["O", 0.9126, 0.8536, 0.6461], ["O", 0.0534, 0.5216, 0.5107], ["O", 0.6024, 0.0506, 0.7958], ["Lu", 0.2472, 0.6025, 0.701], ["O", 0.3697, 0.3833, 0.9779], ["O", 0.8925, 0.9486, 0.9063], ["Lu", 0.3053, 0.0359, 0.7175], ["Al", 0.8027, 0.9044, 0.9429], ["Al", 0.7359, 0.0637, 0.7774], ["Lu", 0.6546, 0.2944, 0.6386], ["Lu", 0.4183, 0.4567, 0.64], ["O", 0.8092, 0.2601, 0.8173], ["O", 0.7032, 0.6608, 0.645], ["Lu", 0.0382, 0.4799, 0.8531], ["O", 0.5478, 0.068, 0.5691], ["O", 0.2109, 0.4782, 0.8356], ["O", 0.7242, 0.4185, 0.7701], ["Al", 0.8606, 0.3878, 0.7948], ["O", 0.748, 0.2903, 0.5242], ["O", 0.9844, 0.6505, 0.8704], ["O", 0.333, 0.8615, 0.8718], ["O", 0.1878, 0.2814, 0.5025], ["Al", 0.1925, 0.6939, 0.6126], ["O", 0.3473, 0.149, 0.5527], ["Al", 0.8686, 0.6437, 0.8366], ["Lu", 0.194, 0.8864, 0.834], ["O", 0.6204, 0.6273, 0.9872], ["O", 0.676, 0.858, 0.8349], ["O", 0.4941, 0.4968, 0.5072], ["Al", 0.1601, 0.6204, 0.5207], ["Lu", 0.9086, 0.9077, 0.8427], ["O", 0.6056, 0.863, 0.7089], ["O", 0.5141, 0.3294, 0.6011], ["O", 0.3114, 0.0761, 0.7852], ["Al", 0.967, 0.7797, 0.6045], ["O", 0.1481, 0.3424, 0.7537], ["O", 0.3061, 0.5935, 0.7611], ["Al", 0.0844, 0.1041, 0.6824], ["Lu", 0.4128, 0.1793, 0.6188], ["Lu", 0.7189, 0.1139, 0.5435], ["O", 0.3411, 0.9222, 0.559], ["O", 0.2297, 0.9968, 0.9484], ["O", 0.7295, 0.4047, 0.5968], ["O", 0.3801, 0.3423, 0.7878], ["O", 0.4493, 0.7166, 0.5271], ["Al", 0.9334, 0.1737, 0.8246], ["O", 0.4869, 0.7562, 0.7606], ["O", 0.7523, 0.0323, 0.9615], ["O", 0.0771, 0.5623, 0.7851], ["Al", 0.2788, 0.1251, 0.8325], ["O", 0.2727, 0.5444, 0.5324], ["O", 0.5427, 0.7224, 0.8837], ["O", 0.539, 0.31, 0.7391], ["Al", 0.2133, 0.1831, 0.5401], ["O", 0.0143, 0.1092, 0.9592], ["O", 0.8652, 0.8748, 0.9903], ["O", 0.3272, 0.3103, 0.6429], ["O", 0.5785, 0.2449, 0.85], ["O", 0.6352, 0.1266, 0.4836], ["Al", 0.8481, 0.383, 0.9321], ["O", 0.2014, 0.1699, 0.6995], ["O", 0.8763, 0.7204, 0.5719], ["O", 0.7779, 0.2988, 0.8994], ["Al", 0.0673, 0.4607, 0.7487], ["Al", 0.23, 0.6003, 0.8065], ["O", 0.5705, 0.1374, 0.6498], ["O", 0.2268, 0.8263, 0.6315], ["Lu", 0.076, 0.0229, 0.91], ["Lu", 0.6324, 0.7191, 0.5233], ["O", 0.9449, 0.4663, 0.9084], ["O", 0.9618, 0.2478, 0.5706], ["O", 0.0566, 0.697, 0.6316], ["Al", 0.3857, 0.8415, 0.5182], ["O", 0.1655, 0.2621, 0.5805], ["Lu", 0.6026, 0.0106, 0.8574], ["O", 0.1177, 0.4928, 0.7015], ["O", 0.9161, 0.4459, 0.5699], ["Lu", 0.8608, 0.618, 0.9245], ["Al", 0.6576, 0.5488, 0.7701], ["O", 0.7347, 0.1017, 0.8737], ["Lu", 0.8496, 0.1369, 0.9223], ["O", 0.3822, 0.3538, 0.8742]]}, "structure_after_r2scan": {"lattice_angstrom": [[12.272, 0.0, 0.0], [0.0, 12.272, 0.0], [0.0, 0.0, 33.551]], "sites_fractional": [["Ga", 0.9952, 0.0422, 0.4934], ["Ga", 0.2344, 0.2658, 0.4519], ["Ga", 0.0368, 0.5473, 0.4565], ["Ga", 0.2176, 0.766, 0.445], ["Ga", 0.5329, 0.0253, 0.4595], ["Ga", 0.7231, 0.2375, 0.4697], ["Ga", 0.5229, 0.5305, 0.4531], ["Ga", 0.7277, 0.742, 0.4445], ["Sb", 0.1221, 0.3952, 0.4079], ["Sb", 0.3735, 0.1276, 0.4166], ["Sb", 0.0981, 0.9046, 0.4089], ["Sb", 0.3729, 0.6388, 0.4117], ["Sb", 0.6265, 0.3731, 0.4152], ["Sb", 0.8889, 0.1381, 0.4266], ["Sb", 0.624, 0.8928, 0.4063], ["Sb", 0.8818, 0.631, 0.4106], ["Ga", 0.9956, 0.2493, 0.3683], ["Ga", 0.2478, 0.997, 0.366], ["Ga", 0.0067, 0.7573, 0.3642], ["Ga", 0.2599, 0.5103, 0.3642], ["Ga", 0.4985, 0.2508, 0.3677], ["Ga", 0.7668, 0.0152, 0.3685], ["Ga", 0.5001, 0.7544, 0.3648], ["Ga", 0.7535, 0.4975, 0.3675], ["Sb", 0.125, 0.125, 0.32], ["Sb", 0.375, 0.375, 0.32], ["Sb", 0.125, 0.625, 0.32], ["Sb", 0.375, 0.875, 0.32], ["Sb", 0.625, 0.125, 0.32], ["Sb", 0.875, 0.375, 0.32], ["Sb", 0.625, 0.625, 0.32], ["Sb", 0.875, 0.875, 0.32], ["Ga", 0.0, 0.0, 0.2743], ["Ga", 0.25, 0.25, 0.2743], ["Ga", 0.0, 0.5, 0.2743], ["Ga", 0.25, 0.75, 0.2743], ["Ga", 0.5, 0.0, 0.2743], ["Ga", 0.75, 0.25, 0.2743], ["Ga", 0.5, 0.5, 0.2743], ["Ga", 0.75, 0.75, 0.2743], ["Sb", 0.125, 0.375, 0.2286], ["Sb", 0.375, 0.125, 0.2286], ["Sb", 0.125, 0.875, 0.2286], ["Sb", 0.375, 0.625, 0.2286], ["Sb", 0.625, 0.375, 0.2286], ["Sb", 0.875, 0.125, 0.2286], ["Sb", 0.625, 0.875, 0.2286], ["Sb", 0.875, 0.625, 0.2286], ["Ga", 0.0, 0.25, 0.1829], ["Ga", 0.25, 0.0, 0.1829], ["Ga", 0.0, 0.75, 0.1829], ["Ga", 0.25, 0.5, 0.1829], ["Ga", 0.5, 0.25, 0.1829], ["Ga", 0.75, 0.0, 0.1829], ["Ga", 0.5, 0.75, 0.1829], ["Ga", 0.75, 0.5, 0.1829], ["Sb", 0.125, 0.125, 0.1372], ["Sb", 0.375, 0.375, 0.1372], ["Sb", 0.125, 0.625, 0.1372], ["Sb", 0.375, 0.875, 0.1372], ["Sb", 0.625, 0.125, 0.1372], ["Sb", 0.875, 0.375, 0.1372], ["Sb", 0.625, 0.625, 0.1372], ["Sb", 0.875, 0.875, 0.1372], ["Ga", 0.0055, 0.994, 0.0941], ["Ga", 0.2496, 0.2482, 0.0893], ["Ga", 0.001, 0.4967, 0.0894], ["Ga", 0.251, 0.7465, 0.0916], ["Ga", 0.5017, 0.9975, 0.09], ["Ga", 0.7424, 0.2568, 0.0913], ["Ga", 0.5058, 0.4898, 0.0898], ["Ga", 0.7491, 0.7495, 0.0911], ["Sb", 0.1132, 0.3565, 0.0402], ["Sb", 0.375, 0.1232, 0.0399], ["Sb", 0.118, 0.864, 0.0451], ["Sb", 0.3721, 0.6157, 0.0463], ["Sb", 0.6097, 0.3535, 0.0391], ["Sb", 0.8776, 0.1232, 0.0547], ["Sb", 0.6147, 0.8634, 0.0447], ["Sb", 0.8686, 0.618, 0.0455], ["Ga", 0.9925, 0.2069, 0.9969], ["Ga", 0.2345, 0.9968, 0.0029], ["Ga", 0.9719, 0.7637, 0.0003], ["Ga", 0.2866, 0.4472, 0.0098], ["Ga", 0.445, 0.2461, 0.9778], ["Ga", 0.7717, 0.9811, 0.014], ["Ga", 0.5129, 0.7073, 0.9988], ["Ga", 0.711, 0.5139, 0.0039], ["O", 0.1146, 0.9718, 0.7077], ["Lu", 0.9298, 0.2916, 0.6982], ["Lu", 0.636, 0.8359, 0.7774], ["Al", 0.6735, 0.7174, 0.8536], ["O", 0.7717, 0.1881, 0.6011], ["O", 0.8615, 0.0467, 0.8063], ["O", 0.896, 0.7466, 0.8107], ["Lu", 0.1463, 0.8911, 0.5423], ["O", 0.9415, 0.3913, 0.7499], ["O", 0.714, 0.7979, 0.9324], ["Lu", 0.5241, 0.6902, 0.6155], ["Lu", 0.8755, 0.0114, 0.6217], ["O", 0.7605, 0.3074, 0.693], ["Al", 0.4229, 0.02, 0.5461], ["O", 0.4665, 0.9466, 0.5017], ["O", 0.702, 0.6232, 0.7233], ["O", 0.1845, 0.7262, 0.8119], ["O", 0.0449, 0.9031, 0.7996], ["Lu", 0.3677, 0.9955, 0.9071], ["O", 0.608, 0.792, 0.5765], ["Al", 0.4025, 0.5641, 0.5359], ["Al", 0.4781, 0.7871, 0.7101], ["O", 0.8914, 0.499, 0.8246], ["O", 0.9979, 0.896, 0.5808], ["O", 0.6658, 0.6647, 0.8038], ["O", 0.1412, 0.6542, 0.47], ["Lu", 0.596, 0.4137, 0.5539], ["O", 0.9549, 0.1251, 0.7054], ["Al", 0.1177, 0.2552, 0.7933], ["O", 0.6876, 0.1728, 0.7531], ["Lu", 0.9731, 0.9952, 0.7525], ["O", 0.126, 0.0659, 0.5244], ["Lu", 0.8014, 0.5641, 0.5914], ["Al", 0.3429, 0.8941, 0.6492], ["O", 0.4704, 0.5416, 0.5825], ["Al", 0.3147, 0.3608, 0.83], ["O", 0.0385, 0.1399, 0.7865], ["Al", 0.4424, 0.4179, 0.7452], ["Lu", 0.0441, 0.7349, 0.7729], ["Al", 0.6238, 0.5833, 0.6816], ["O", 0.0787, 0.855, 0.8798], ["Al", 0.4338, 0.6337, 0.7836], ["O", 0.9781, 0.1189, 0.8732], ["O", 0.2341, 0.2367, 0.8233], ["Al", 0.6869, 0.3158, 0.7375], ["O", 0.3745, 0.6249, 0.8307], ["Lu", 0.7872, 0.8323, 0.6952], ["O", 0.6189, 0.6441, 0.461], ["O", 0.9428, 0.8272, 0.7261], ["O", 0.4979, 0.6636, 0.6825], ["O", 0.8598, 0.05, 0.5174], ["Lu", 0.0637, 0.3745, 0.547], ["O", 0.0534, 0.2923, 0.6541], ["O", 0.7803, 0.6444, 0.8746], ["O", 0.9976, 0.7202, 0.9475], ["O", 0.578, 0.4531, 0.6664], ["O", 0.7492, 0.7963, 0.4953], ["O", 0.6863, 0.5619, 0.5472], ["Al", 0.725, 0.2369, 0.8586], ["O", 0.2111, 0.665, 0.9071], ["Lu", 0.0747, 0.8201, 0.6796], ["O", 0.218, 0.0432, 0.8708], ["Lu", 0.2129, 0.3286, 0.6892], ["O", 0.4214, 0.1092, 0.8521], ["O", 0.4637, 0.1797, 0.929], ["O", 0.7677, 0.954, 0.7447], ["O", 0.0132, 0.3169, 0.824], ["O", 0.7852, 0.483, 0.9572], ["O", 0.8892, 0.2693, 0.9653], ["O", 0.3367, 0.0353, 0.6513], ["O", 0.2579, 0.8302, 0.4921], ["Lu", 0.6089, 0.0486, 0.7045], ["Al", 0.5745, 0.8061, 0.9225], ["Lu", 0.3707, 0.6967, 0.8892], ["Lu", 0.6123, 0.9376, 0.6111], ["O", 0.4729, 0.8488, 0.6349], ["O", 0.4623, 0.7575, 0.9507], ["O", 0.7325, 0.9725, 0.6599], ["O", 0.0432, 0.0832, 0.6323], ["O", 0.5349, 0.9407, 0.9102], ["Lu", 0.5084, 0.1938, 0.7819], ["Al", 0.8313, 0.3111, 0.574], ["Lu", 0.8645, 0.8695, 0.5336], ["O", 0.46, 0.09, 0.7356], ["O", 0.013, 0.8913, 0.4994], ["Al", 0.0861, 0.7239, 0.9029], ["O", 0.358, 0.4403, 0.7028], ["O", 0.5229, 0.529, 0.765], ["O", 0.2837, 0.5959, 0.6347], ["O", 0.1631, 0.7102, 0.5597], ["O", 0.1424, 0.7171, 0.7199], ["Al", 0.0557, 0.2122, 0.61], ["Al", 0.4697, 0.2318, 0.8793], ["O", 0.3578, 0.8625, 0.7022], ["O", 0.763, 0.9605, 0.5776], ["O", 0.9063, 0.8453, 0.6479], ["O", 0.0506, 0.516, 0.5107], ["O", 0.6095, 0.0138, 0.7957], ["Lu", 0.2516, 0.5965, 0.7005], ["O", 0.3677, 0.3711, 0.9765], ["O", 0.8978, 0.9424, 0.9077], ["Lu", 0.3007, 0.026, 0.7241], ["Al", 0.8078, 0.8966, 0.9438], ["Al", 0.7404, 0.0589, 0.7793], ["Lu", 0.6513, 0.2915, 0.6408], ["Lu", 0.4173, 0.4445, 0.6376], ["O", 0.8181, 0.2586, 0.818], ["O", 0.6865, 0.6413, 0.6387], ["Lu", 0.0484, 0.4655, 0.8567], ["O", 0.5422, 0.055, 0.572], ["O", 0.2181, 0.4659, 0.835], ["O", 0.731, 0.4225, 0.7713], ["Al", 0.8653, 0.3857, 0.7956], ["O", 0.7369, 0.2854, 0.5262], ["O", 0.9965, 0.6373, 0.8738], ["O", 0.3396, 0.8567, 0.8723], ["O", 0.1845, 0.2745, 0.5024], ["Al", 0.1932, 0.6921, 0.6123], ["O", 0.3444, 0.1366, 0.5525], ["Al", 0.8846, 0.6329, 0.8394], ["Lu", 0.2037, 0.8854, 0.8314], ["O", 0.6209, 0.6169, 0.9858], ["O", 0.7052, 0.8577, 0.8407], ["O", 0.4911, 0.4848, 0.5051], ["Al", 0.1605, 0.6117, 0.5208], ["Lu", 0.9104, 0.9003, 0.8441], ["O", 0.6004, 0.8645, 0.7125], ["O", 0.514, 0.3187, 0.5999], ["O", 0.2769, 0.0172, 0.7905], ["Al", 0.9607, 0.7743, 0.6056], ["O", 0.1541, 0.3373, 0.7542], ["O", 0.3124, 0.5837, 0.7612], ["Al", 0.0859, 0.0965, 0.6831], ["Lu", 0.4121, 0.169, 0.619], ["Lu", 0.7124, 0.1068, 0.5457], ["O", 0.3358, 0.9098, 0.5588], ["O", 0.2375, 0.9863, 0.95], ["O", 0.7275, 0.3965, 0.598], ["O", 0.3942, 0.3406, 0.7864], ["O", 0.4389, 0.7032, 0.5242], ["Al", 0.9428, 0.1703, 0.8259], ["O", 0.4822, 0.7571, 0.7634], ["O", 0.7551, 0.0248, 0.9612], ["O", 0.0855, 0.5572, 0.7859], ["Al", 0.2851, 0.1059, 0.8312], ["O", 0.2681, 0.5279, 0.5327], ["O", 0.5538, 0.7226, 0.8799], ["O", 0.5466, 0.3189, 0.7367], ["Al", 0.2115, 0.1746, 0.5397], ["O", 0.0218, 0.0997, 0.9607], ["O", 0.8666, 0.869, 0.9916], ["O", 0.325, 0.3013, 0.6419], ["O", 0.587, 0.2354, 0.8462], ["O", 0.6274, 0.1218, 0.4854], ["Al", 0.8523, 0.3742, 0.9339], ["O", 0.2002, 0.1621, 0.703], ["O", 0.8707, 0.7161, 0.5725], ["O", 0.779, 0.2945, 0.9007], ["Al", 0.0743, 0.4557, 0.7496], ["Al", 0.2343, 0.5921, 0.807], ["O", 0.5642, 0.138, 0.6537], ["O", 0.2259, 0.8209, 0.6343], ["Lu", 0.0834, 0.0138, 0.9108], ["Lu", 0.6247, 0.7028, 0.5231], ["O", 0.954, 0.4535, 0.9115], ["O", 0.9612, 0.2399, 0.5711], ["O", 0.0562, 0.6928, 0.6303], ["Al", 0.3799, 0.8314, 0.5173], ["O", 0.1656, 0.2528, 0.5803], ["Lu", 0.612, 0.0034, 0.8599], ["O", 0.1214, 0.4847, 0.7016], ["O", 0.9151, 0.4371, 0.5711], ["Lu", 0.8716, 0.6087, 0.9265], ["Al", 0.6656, 0.5573, 0.7681], ["O", 0.7414, 0.0997, 0.8737], ["Lu", 0.8555, 0.1288, 0.9231], ["O", 0.3908, 0.3419, 0.8718]]}, "definitions": "The barrier for holes is the channel's valence edge less the insulator's, and that for electrons is the insulator's conduction edge less the channel's. By our own rule, the glass's valence edge passes over one filled level for every 20 anions, which in oxides usually puts it 0.2 to 0.7 eV under the highest, and with nitrogen can put it further. Its conduction edge passes over up to as many empty levels that are spread over fewer than ten atoms.", "run_times": ["r²SCAN and HSE06 on the channel's crystal in our DFT code (8 atoms): 64 s on 16 vCPUs (AMD EPYC).", "melt, quench and vibrations of the glass with PET-MAD, 6 runs (110 atoms): 2,992 to 3,443 s each on 4 vCPUs (AMD EPYC).", "r²SCAN relaxation of the glass in our DFT code, 6 runs (110 atoms): 153 to 963 s each on 16 vCPUs (AMD EPYC, Intel Xeon).", "levels of the glass in our DFT code, once with HSE06 and twice with dielectric-dependent PBE0, 6 runs (110 atoms): 305 to 1,086 s each on 16 vCPUs (AMD EPYC, Intel Xeon).", "melt and quench of the insulator on the channel with PET-MAD, 10 runs (265 atoms): 640 to 1,580 s each on 16 vCPUs (AMD EPYC, Intel Xeon).", "r²SCAN relaxation of the stack in our DFT code, 10 runs (265 atoms): 433 to 1,292 s each on 16 vCPUs (AMD EPYC, Intel Xeon)."]}